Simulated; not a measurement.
{"formula": "FeNi14P", "space_group": "P4/mmm", "property": "magnetic ground state among collinear orders", "method": {"name": "r²SCAN", "program": "dft", "known_error": "On metals of V to Ni other than oxides and halides in our tests, it told rightly whether a magnet has a net moment or is an antiferromagnet in 82 of 96, made strong magnets' net moments 14% too large on average, and gave moments to 13 of 22 that have no magnetic order. Its competing phases and elements may have used any of our builds. Put on one zero, their energies agreed within 0.13 meV per atom in nine of ten, but about one magnetic run in fifty ended in another state."}, "notes": ["The moments are spins alone, and a site's is that within a sphere whose radius is about 0.4 of its atom's shortest bond.", "A label such as Ni1 counts that element's sites, in the structure's order.", "Moments that are too large can reverse the polarisation's sign, as they do in iron.", "r²SCAN puts the magnetic metals Cr, Fe and Co too low in energy beside many of their compounds, so one that has been made can seem unstable, most of all where that element is among its competing phases.", "In our tests r²SCAN made most magnetic metals' net moments too large, a few by over half. A weak moment can be several times too large, and even a large one may not be real."], "caution": "Some of these results are doubtful; see the notes after them.", "values": {"magnetic_order": "ferromagnetic", "kind_of_order_is_decided_in_this_method": true, "net_moment_μB_per_formula_unit": 11.91, "magnetisation_T": 0.82, "site_moments_μB": {"Fe": 3.11, "Ni1": 0.65, "Ni2": 0.71, "Ni3": 0.8, "Ni4": 0.63, "Ni5": 0.68, "P": 0.05}, "spin_polarisation_at_fermi_level_percent": -69, "list_of_orders": [{"order": "parallel spins", "energy_meV_per_magnetic_atom": 0}, {"order": "spins opposed in none of the Fe–Fe pairs at 4.95 Å and half at 6.90 Å", "energy_meV_per_magnetic_atom": 14.4}, {"order": "spins opposed in none of the Fe–Fe pairs at 4.95 Å and all at 6.90 Å", "energy_meV_per_magnetic_atom": 28}, {"order": "spins opposed in half of the Fe–Fe pairs at 4.95 Å and none at 6.90 Å", "energy_meV_per_magnetic_atom": 36}, {"order": "spins opposed in all of the Fe–Fe pairs at 4.95 Å and none at 6.90 Å", "energy_meV_per_magnetic_atom": 62}]}, "structure": {"cell": {"a": 4.948, "c": 6.899}, "sites": [["Fe", "1a", 0, 0, 0], ["Ni", "1b", 0, 0, 0.5], ["Ni", "1d", 0.5, 0.5, 0.5], ["Ni", "2e", 0, 0.5, 0.5], ["Ni", "2f", 0, 0.5, 0], ["Ni", "8r", 0.2524, 0.2524, 0.248], ["P", "1c", 0.5, 0.5, 0]], "relaxed_in": "r²SCAN", "starting_structure": "a calculated one from the Alexandria database"}, "ground_state": {"method": "r²SCAN", "program": "dft", "energy_above_hull_meV_per_atom": 71}, "notes_on_the_results": {"notes": ["By their coarse meshes of k-points, the list's energies can be several meV off.", "The polarisation is averaged over about 0.1 eV, and is negative since it favours the minority spin.", "This is the lowest state found from nine collinear starts. The list's distances and energies, per Fe or Ni atom, are from rougher runs with fewer k-points, on the structure relaxed from parallel spins. With the two compared states relaxed and with the full k-points, the best other state of short period (spins opposed in none of the pairs at 4.95 Å and all at 6.90 Å) lies 27 meV per Fe or Ni atom higher. An order that turns over less often, as with two layers up and two down, or unevenly, as with one spin in four, lies closer to parallel spins, at +14.4 meV per Fe or Ni atom in the rougher runs, but isn't counted as the best other state. The list leaves out further states, from +50 up."]}}